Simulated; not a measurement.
{"subject": "A step of wet etching: the Si–N bond of Si(SiH₃)₃–NHSiH₃, attacked in water by OH⁻, with 3 further water molecules", "context": "The cluster is a free molecule that stands for one site of silicon-rich nitride, with no lattice to hold it. The etchant is met in TMAH, KOH and ammonia baths. Clusters and etchants are crossed systematically, so this needn't be a workable etch, and one step's rate isn't a film's etch rate.", "cluster_smiles": "[SiH3][Si:1]([SiH3])([SiH3])[NH:2][SiH3]", "etchant_smiles": "[OH-:3]", "numbered_atoms": "1 is the centre, 2 leaves it, and 3 or an atom like it attacks. Protons on N, O, S and halogens are free to move, so the names are of the starting forms.", "total_charge": -1, "method": {"search": "A learned potential (OrbMol-v2), with a correction for the solvent that we fitted to DFT, searched at random for the complexes, intermediates and saddles, with protons passing directly or by way of the other molecules. It kept only paths on which the named etchant breaks the named bond, though a water may bind the centre too, and which leave the cluster's other bonds whole. So an attack by another of the molecules, on another bond or on a capping group may be faster. Most of that search ran on a quicker network that we taught to copy the potential, which then refined the lowest. All structures are closed shells, so no path by way of radicals, or of the solid's own electrons and holes, was searched.", "structures_and_vibrations": "B3LYP-D4 in PySCF, in a C-PCM continuum of water with SMD's radii (but at least 2 Å for metals), then converged the lowest candidates, followed each saddle downhill to both its ends by relaxations in short steps, and gave the vibrations, by differences of its forces. Its basis is def2-SVP on H to F, and def2-TZVP on heavier atoms without the main groups' f functions, with diffuse functions on N, chalcogens and halogens. Every structure, vibration and energy here is from DFT or beyond. ", "energies": "Final energies are single points by PySCF, in the def2-TZVPD basis with density fitting, in SMD's continuum of water at 25 °C, with SMD18's radii for Br and I and at least 2 Å for each metal. Elements past Kr have def2's scalar-relativistic core potentials, and there is no other relativity, no spin–orbit coupling and no counterpoise correction. The second continuum is C-PCM, with 1.2 times the van der Waals radii (1.32 Å for H, and at least 2.4 Å for metals) and no surface tensions. The values in a vacuum are on the same structures. There most ions with two or more negative charges don't bind their last electrons, which only the basis holds in. CCSD(T) is a composite estimate of its basis limit in a vacuum, with ωB97M-V's solvation energy added: Hartree–Fock in quadruple zeta, MP2's correlation extrapolated from triple and quadruple zeta (both by PySCF), and Psi4's DLPNO-CCSD(T) less its local MP2 in triple zeta, with its normal cut-offs, but for a tight one on pairs and looser ones on triples. The bases are jun-cc-pV(n+d)Z for H, B to F and Al to Cl, cc-pwCVnZ for the d block, and aug-cc-pwCVnZ less its highest diffuse shell for the heavier p block, with core potentials from Cu on. The d block's outer cores and the heavier p block's d shells are correlated, and other cores are frozen. On 14 small reactions of ours, the local approximation was 0.014 eV (0.6% of their mean size) from canonical CCSD(T) on average, and at most 0.04 eV (3%), and bound every complex a little too weakly.", "charges_and_bond_orders": "Charges, Wiberg's bond orders (both in intrinsic atomic orbitals) and frontier levels are ωB97M-V's in SMD. Atoms are numbered by their lines in that point's own structure, and angles are in degrees.", "free_energies": "A free energy adds to each method's energy the zero-point and thermal terms of a rigid rotor and harmonic oscillator, with Grimme's free-rotor entropy for soft modes, at 1 mol/L. Each state is the lowest arrangement that was found for it, with no symmetry number or entropy of conformers, so values are for one bond. Changes of conformer and of hydrogen bonds, the moves of protons away from an intermediate's centre or within the reactants' and products' complexes, and a metal's uptake of water are all taken to be fast.", "barriers_and_rates": "The barrier is the largest rise in free energy along the path, from the separate reactants, their complex, or any intermediate that is reached before that rise's top. B3LYP-D4, with estimated thermal terms, judges which minima off the path are so reached. But where such a minimum seemed deep enough to raise the barrier, and its way in lay within about 30 kJ/mol of that top, ωB97M-V at 25 °C settles it for all methods. Every method's barrier is along the path that is lowest by ωB97M-V, which needn't be its own lowest. Rates are Eyring's, with no tunnelling or recrossing. The continuum is that of pure water at 25 °C at every temperature, which is a rough stand-in for a hot or concentrated bath, and its own entropy is counted in the energy. Bringing molecules together costs a gas's entropy here, so a barrier from the separate reactants probably grows too fast with temperature, by roughly 15 kJ/mol in 100 K, and these rates give no reliable activation energy."}, "known_errors": "These calculations missed their check against measurements, in every method. On 31 measured rates of molecules in water, ωB97M-V's barriers are 13 kJ/mol (17%) off on average, which is over a hundredfold in rate. It orders 49 of 53 clearly different pairs of molecules' rates rightly, but its differences are about as far off as the measured ones are large. Against 19 etch rates of Si, Ge and their compounds, each taken as one site's barrier, it's 27 kJ/mol (30%) off, and orders only 16 of 21 clear pairs rightly, so it doesn't predict selectivities. Its 22 activation energies are 30 kJ/mol (51%) too low on average. No molecule tested an oxidation, fluoride's attack on Si, or any bond of Si or Ge but Si–O, and nothing tested HfO₂, ZrO₂, a low-k film or any III–V compound but AlN. For Si–N bonds, ωB97M-V's barriers are 38 kJ/mol (40%) too low on average against six etch rates of silicon nitride, and they wrongly make it faster than silica in dilute HF. Water's own path also runs in such a bath, so a barrier above water's doesn't mean that this etchant slows the step. In our own tests, three new searches in place of the one, with an earlier and less thorough way of following them up, moved 102 barriers by 4 kJ/mol (6%) on average, 13 of them by over 10, and by at most 26. Converging and vibrating the structures again in a triple-zeta basis on every atom moved 21 smaller cases' barriers by 1.2 kJ/mol (1.4%) on average, and by at most 4. The forces leave out the grid's response. Adding it, on a finer grid, moved 34 structures' free energies by 0.3 kJ/mol on average (0.4% of a typical barrier), and by at most 3.", "separate_reactants": {"about": "The zero of every level is the cluster alone at 1 mol/L, and the etchant together with its waters at 1 mol/L, each in the continuum.", "cluster": {"centre": "Si3", "centre's_charge": 0.42, "centre's_neighbours": [{"atoms": "Si3–N2", "group": "NH(Si), which leaves", "length_ang": 1.745, "bond_order": 0.82, "charge": -1.16, "hydrogen_bonds_accepted": 0}, {"atoms": "Si3–Si4", "group": "SiH₃", "length_ang": 2.355, "bond_order": 0.95, "charge": 0.36, "angle_from_the_leaving_atom": 111}, {"atoms": "Si3–Si5", "group": "SiH₃", "length_ang": 2.349, "bond_order": 0.98, "charge": 0.38, "angle_from_the_leaving_atom": 111}, {"atoms": "Si3–Si6", "group": "SiH₃", "length_ang": 2.351, "bond_order": 0.96, "charge": 0.38, "angle_from_the_leaving_atom": 110}], "highest_filled_eV": -8.79, "lowest_empty_eV": 0.885}, "etchant_with_its_waters": {"molecules": "OH⁻ + 3 H₂O", "highest_filled_eV": -9.85}}, "mechanism": "associative: the centre takes a new group, and the bond breaks afterwards", "lowest_path_found": [{"point": "the reactants' complex", "molecules": "Si₅H₁₃N + OH⁻ + 3 H₂O", "free_energy_at_25_C_kJ_per_mol": {"ωB97M-V": 29.8, "PBE0-D3(BJ)": 27.0, "r²SCAN-D4": 25.5, "LC-ωPBE-D3(BJ)": 31.4, "ωB97M-V in C-PCM": 31.9}, "energy_without_thermal_terms_by_ωB97M-V_kJ_per_mol": -31.7, "centre": "Si2", "centre's_charge": 0.39, "centre's_neighbours": [{"atoms": "Si2–N5", "group": "NH(Si), which leaves", "length_ang": 1.749, "bond_order": 0.82, "charge": -1.16, "hydrogen_bonds_accepted": 1}, {"atoms": "Si2–Si1", "group": "SiH₃", "length_ang": 2.35, "bond_order": 0.97, "charge": 0.38, "angle_from_the_leaving_atom": 110}, {"atoms": "Si2–Si3", "group": "SiH₃", "length_ang": 2.355, "bond_order": 0.95, "charge": 0.36, "angle_from_the_leaving_atom": 112}, {"atoms": "Si2–Si4", "group": "SiH₃", "length_ang": 2.349, "bond_order": 0.97, "charge": 0.38, "angle_from_the_leaving_atom": 110}], "imaginary_modes_counted_as_real_per_cm": ["14i"]}, {"point": "saddle 1", "what": "Between the two ends of its descents, Si2–O8 forms.", "unstable_mode_per_cm": "103i", "that_mode_mostly_changes": ["Si2–O8"], "free_energy_at_25_C_kJ_per_mol": {"ωB97M-V": 38.4, "PBE0-D3(BJ)": 45.0, "r²SCAN-D4": 38.2, "LC-ωPBE-D3(BJ)": 47.5, "ωB97M-V in C-PCM": 34.8}, "energy_without_thermal_terms_by_ωB97M-V_kJ_per_mol": -37.0, "centre": "Si2", "centre's_charge": 0.53, "centre's_neighbours": [{"atoms": "Si2–N5", "group": "NH(Si), which leaves", "length_ang": 1.744, "bond_order": 0.8, "charge": -1.15, "hydrogen_bonds_accepted": 0}, {"atoms": "Si2–Si1", "group": "SiH₃", "length_ang": 2.343, "bond_order": 0.95, "charge": 0.37, "angle_from_the_leaving_atom": 118}, {"atoms": "Si2–Si3", "group": "SiH₃", "length_ang": 2.397, "bond_order": 0.89, "charge": 0.25, "angle_from_the_leaving_atom": 103}, {"atoms": "Si2–Si4", "group": "SiH₃", "length_ang": 2.346, "bond_order": 0.94, "charge": 0.36, "angle_from_the_leaving_atom": 118}, {"atoms": "Si2–O8", "group": "OH", "length_ang": 2.391, "bond_order": 0.15, "charge": -0.91, "hydrogen_bonds_accepted": 2, "angle_from_the_leaving_atom": 80}]}, {"point": "intermediate 1", "what": "an adduct", "molecules": "Si₅H₁₄NO⁻ + 3 H₂O", "free_energy_at_25_C_kJ_per_mol": {"ωB97M-V": 17.1, "PBE0-D3(BJ)": 23.6, "r²SCAN-D4": 19.5, "LC-ωPBE-D3(BJ)": 31.5, "ωB97M-V in C-PCM": 11.7}, "energy_without_thermal_terms_by_ωB97M-V_kJ_per_mol": -60.5, "centre": "Si2", "centre's_charge": 0.73, "centre's_neighbours": [{"atoms": "Si2–N5", "group": "NH(Si), which leaves", "length_ang": 1.778, "bond_order": 0.73, "charge": -1.13, "hydrogen_bonds_accepted": 1}, {"atoms": "Si2–Si1", "group": "SiH₃", "length_ang": 2.356, "bond_order": 0.92, "charge": 0.29, "angle_from_the_leaving_atom": 125}, {"atoms": "Si2–Si3", "group": "SiH₃", "length_ang": 2.356, "bond_order": 0.92, "charge": 0.3, "angle_from_the_leaving_atom": 122}, {"atoms": "Si2–Si4", "group": "SiH₃", "length_ang": 2.568, "bond_order": 0.69, "charge": 0.1, "angle_from_the_leaving_atom": 89}, {"atoms": "Si2–O10", "group": "OH", "length_ang": 1.821, "bond_order": 0.43, "charge": -0.9, "hydrogen_bonds_accepted": 1, "angle_from_the_leaving_atom": 87}]}, {"point": "saddle 2", "what": "Between the two ends of its descents, Si2–N5 breaks and H29 moves from O10 to N5.", "unstable_mode_per_cm": "936i", "that_mode_mostly_changes": ["O10–H29", "N5–H29"], "free_energy_at_25_C_kJ_per_mol": {"ωB97M-V": 59.9, "PBE0-D3(BJ)": 65.3, "r²SCAN-D4": 57.0, "LC-ωPBE-D3(BJ)": 65.3, "ωB97M-V in C-PCM": 60.7}, "energy_without_thermal_terms_by_ωB97M-V_kJ_per_mol": -10.1, "centre": "Si2", "centre's_charge": 0.5, "centre's_neighbours": [{"atoms": "Si2–N5", "group": "NH₂(Si), which leaves", "length_ang": 2.102, "bond_order": 0.4, "charge": -1.05, "hydrogen_bonds_accepted": 0}, {"atoms": "Si2–Si1", "group": "SiH₃", "length_ang": 2.361, "bond_order": 0.94, "charge": 0.35, "angle_from_the_leaving_atom": 87}, {"atoms": "Si2–Si3", "group": "SiH₃", "length_ang": 2.36, "bond_order": 0.94, "charge": 0.36, "angle_from_the_leaving_atom": 89}, {"atoms": "Si2–Si4", "group": "SiH₃", "length_ang": 2.353, "bond_order": 0.95, "charge": 0.35, "angle_from_the_leaving_atom": 94}, {"atoms": "Si2–O7", "group": "OH", "length_ang": 1.841, "bond_order": 0.48, "charge": -0.93, "hydrogen_bonds_accepted": 1, "angle_from_the_leaving_atom": 172}], "other_changing_bonds": [{"atoms": "N5–H29", "length_ang": 1.235, "bond_order": 0.49}, {"atoms": "O10–H29", "length_ang": 1.287, "bond_order": 0.37}]}, {"point": "the products' complex", "molecules": "Si₄H₉O⁻ + SiH₅N + 3 H₂O", "free_energy_at_25_C_kJ_per_mol": {"ωB97M-V": -24.0, "PBE0-D3(BJ)": -23.8, "r²SCAN-D4": -32.3, "LC-ωPBE-D3(BJ)": -16.8, "ωB97M-V in C-PCM": -25.0}, "energy_without_thermal_terms_by_ωB97M-V_kJ_per_mol": -90.4, "centre": "Si2", "centre's_charge": 0.57, "centre's_neighbours": [{"atoms": "Si2–N5", "group": "NH₂(Si), which leaves", "length_ang": 3.684, "bond_order": 0, "charge": -1.01, "hydrogen_bonds_accepted": 1}, {"atoms": "Si2–Si1", "group": "SiH₃", "length_ang": 2.361, "bond_order": 0.93, "charge": 0.33}, {"atoms": "Si2–Si3", "group": "SiH₃", "length_ang": 2.361, "bond_order": 0.93, "charge": 0.31}, {"atoms": "Si2–Si4", "group": "SiH₃", "length_ang": 2.363, "bond_order": 0.93, "charge": 0.31}, {"atoms": "Si2–O8", "group": "O", "length_ang": 1.618, "bond_order": 0.9, "charge": -1.04, "hydrogen_bonds_accepted": 3}], "imaginary_modes_counted_as_real_per_cm": ["7i"]}], "barrier": {"at_25_C_kJ_per_mol": {"ωB97M-V": 59.9, "PBE0-D3(BJ)": 65.3, "r²SCAN-D4": 57.0, "LC-ωPBE-D3(BJ)": 65.3, "ωB97M-V in C-PCM": 60.7}, "range_over_the_methods_kJ_per_mol": 8.3, "that_range_as_percent_of_ωB97M-V's_barrier": 14, "by_ωB97M-V_it_runs": "from the separate reactants to saddle 2", "its_parts_by_ωB97M-V_kJ_per_mol": {"energy_in_a_vacuum": -70.5, "the_continuum": 60.5, "zero_point_energy": 7.3, "thermal_enthalpy": -5.1, "minus_T_times_entropy": 67.8}, "the_same_rise_by_the_structures'_B3LYP-D4_kJ_per_mol": 79.3}, "rates": [{"celsius": 25, "barrier_by_ωB97M-V_kJ_per_mol": 59.9, "log10_of_the_rate_per_second_with_1_mol_per_L_of_etchant": {"ωB97M-V": 2.3, "PBE0-D3(BJ)": 1.4, "r²SCAN-D4": 2.8, "LC-ωPBE-D3(BJ)": 1.3, "ωB97M-V in C-PCM": 2.2}, "log10_of_the_dilute_rate_constant_from_the_separate_reactants_by_ωB97M-V_L_per_mol_s": 2.3}, {"celsius": 80, "barrier_by_ωB97M-V_kJ_per_mol": 71.5, "log10_of_the_rate_per_second_with_1_mol_per_L_of_etchant": {"ωB97M-V": 2.3, "PBE0-D3(BJ)": 1.5, "r²SCAN-D4": 2.7, "LC-ωPBE-D3(BJ)": 1.5, "ωB97M-V in C-PCM": 2.2}}], "net_reaction": {"about": "That bond's reaction with the neutral reagent, between separate molecules in the continuum with no explicit water, each at 1 mol/L but for water, which is pure. Against eight measured equilibria, ωB97M-V's net reactions are 28 kJ/mol (109%) too favourable for the four in which HF replaces a borate's OH, and 6 (47%) off on average for the rest.", "smiles": "O + [SiH3]N[Si]([SiH3])([SiH3])[SiH3] >> N[SiH3] + O[Si]([SiH3])([SiH3])[SiH3]", "free_energy_at_25_C_kJ_per_mol": {"ωB97M-V": -26.6, "PBE0-D3(BJ)": -21.7, "r²SCAN-D4": -29.3, "LC-ωPBE-D3(BJ)": -19.9, "CCSD(T)": -23.5, "ωB97M-V in C-PCM": -31.4}, "energy_without_thermal_terms_by_ωB97M-V_kJ_per_mol": -10.0}, "other_saddles_or_held_points": {"about": "These are the structures' own B3LYP-D4 energies, with no thermal terms, above the reactants' complex. None is on the paths above.", "list": [{"between": ["the products' complex", "an adduct"], "is_a_saddle": true, "energy_kJ_per_mol": 47.9, "changing_bonds_ang": ["Si–N 2.46"]}]}, "starts_in_the_search": 9367, "series": ["Si–NHSiH₃, with NH₂ or SiH₃ on the centre, in which what changes is the number of SiH₃ groups on the centre", "Si(SiH₃)₃–NHSiH₃ with each etchant"], "structures_ang": {"the separate cluster": ["Si -0.941 2.638 -0.330", "N -0.769 1.188 0.594", "Si 0.033 -0.312 0.204", "Si 2.087 -0.511 1.338", "Si 0.481 -0.467 -2.097", "Si -1.334 -2.131 0.796", "H -2.279 3.240 -0.095", "H 0.078 3.673 -0.004", "H -0.792 2.283 -1.761", "H -1.075 1.261 1.568", "H 3.019 0.579 0.936", "H 1.884 -0.416 2.810", "H 2.740 -1.815 1.044", "H 1.115 -1.794 -2.326", "H -0.758 -0.390 -2.915", "H 1.423 0.585 -2.562", "H -0.614 -3.415 0.575", "H -1.713 -2.051 2.234", "H -2.585 -2.147 -0.010"], "the reactants' complex": ["Si 0.454 3.233 -0.413", "Si 1.068 0.988 -0.088", "Si 3.402 0.908 0.215", "Si 0.572 -0.204 -2.050", "N 0.198 0.317 1.273", "Si 0.052 0.986 2.862", "O -2.434 -2.438 -0.208", "O -2.652 0.146 0.285", "O -0.135 -2.580 0.969", "O -2.298 -2.951 -2.758", "H 1.002 3.691 -1.718", "H 0.991 4.125 0.648", "H -1.026 3.379 -0.443", "H 4.111 1.550 -0.926", "H 3.793 1.621 1.462", "H 3.879 -0.498 0.326", "H 0.913 -1.643 -1.902", "H 1.399 0.358 -3.152", "H -0.859 -0.094 -2.434", "H 0.133 -0.719 1.238", "H -0.264 2.431 2.733", "H 1.292 0.869 3.678", "H -1.040 0.289 3.584", "H -3.100 -2.982 0.235", "H -2.618 -0.847 0.101", "H -1.755 0.340 0.622", "H 0.493 -2.872 0.293", "H -1.046 -2.562 0.499", "H -2.365 -2.752 -1.760", "H -2.161 -2.086 -3.170"], "saddle 1": ["Si 1.566 2.312 -0.206", "Si -0.107 0.878 0.591", "Si -1.750 2.518 1.191", "Si 0.341 -0.029 2.708", "N -0.949 -0.116 -0.570", "Si -2.629 -0.238 -0.914", "O 0.746 -3.123 0.322", "O 1.614 -0.689 0.043", "O 0.132 -3.003 -2.410", "O 1.959 -0.880 -2.523", "H 1.766 2.103 -1.668", "H 1.236 3.758 -0.027", "H 2.878 2.096 0.466", "H -1.135 3.366 2.259", "H -3.029 2.005 1.775", "H -2.152 3.467 0.108", "H 1.788 0.015 3.060", "H -0.092 -1.454 2.757", "H -0.381 0.667 3.816", "H -0.377 -0.865 -0.959", "H -2.799 -1.020 -2.165", "H -3.421 -0.913 0.154", "H -3.229 1.109 -1.094", "H -0.002 -3.079 0.936", "H 1.104 -2.169 0.275", "H 2.431 -0.511 0.528", "H 0.739 -2.248 -2.586", "H 0.249 -3.148 -1.444", "H 1.867 -0.756 -1.515", "H 1.635 -0.053 -2.909"], "intermediate 1": ["Si 1.875 0.926 -0.877", "Si -0.405 0.336 -0.805", "Si -1.455 0.499 -2.908", "Si -0.868 2.851 -0.579", "N -1.331 0.065 0.688", "Si -2.128 -1.424 1.095", "O 2.854 -1.013 2.320", "O 1.581 -2.774 0.694", "O 0.578 0.499 2.890", "O -0.154 -1.468 -0.856", "H 2.866 -0.193 -0.933", "H 2.288 1.778 0.278", "H 2.118 1.751 -2.098", "H -2.931 0.653 -2.734", "H -1.281 -0.653 -3.850", "H -0.996 1.713 -3.647", "H -0.712 3.387 0.822", "H -0.013 3.783 -1.393", "H -2.265 3.295 -0.936", "H -1.802 0.882 1.073", "H -1.210 -2.467 1.611", "H -2.928 -2.013 -0.011", "H -3.080 -1.093 2.194", "H 2.432 -1.665 1.701", "H 3.519 -0.553 1.786", "H 1.046 -3.357 1.254", "H 1.402 0.001 2.687", "H -0.014 0.320 2.127", "H 0.098 -1.791 -1.732", "H 0.916 -2.273 0.140"], "saddle 2": ["Si -0.392 0.594 2.216", "Si 0.026 0.869 -0.091", "Si -0.667 -0.324 -2.005", "Si 1.445 2.693 -0.534", "N 1.620 -0.484 0.134", "Si 2.797 -0.699 -1.143", "O -1.510 1.858 -0.316", "O -3.645 0.178 0.382", "O -2.401 -2.362 0.558", "O 0.231 -2.519 0.668", "H -1.485 -0.355 2.551", "H -0.800 1.913 2.787", "H 0.812 0.154 2.981", "H 0.164 -1.523 -2.310", "H -0.569 0.571 -3.195", "H -2.080 -0.778 -1.944", "H 1.298 3.173 -1.939", "H 2.897 2.428 -0.316", "H 1.081 3.850 0.337", "H 2.106 -0.250 1.005", "H 2.834 -2.106 -1.617", "H 4.152 -0.323 -0.665", "H 2.454 0.165 -2.303", "H -1.587 2.648 0.242", "H -2.929 0.803 0.121", "H -3.199 -0.696 0.449", "H -1.389 -2.399 0.618", "H -2.712 -2.789 1.369", "H 0.975 -1.504 0.396", "H 0.474 -2.785 1.566"], "the products' complex": ["Si 0.694 -2.552 2.659", "Si 0.330 -1.260 0.717", "Si 2.111 -1.759 -0.751", "Si -1.604 -2.155 -0.304", "N -0.354 1.451 -1.681", "Si 0.486 2.885 -2.164", "O -3.023 1.774 -0.724", "O 0.193 0.325 1.010", "O -2.099 1.248 1.874", "O 2.295 1.913 0.946", "H -0.425 -2.410 3.635", "H 0.816 -4.002 2.332", "H 1.943 -2.149 3.368", "H 2.193 -3.224 -1.019", "H 3.429 -1.335 -0.197", "H 1.951 -1.074 -2.066", "H -1.472 -3.627 -0.505", "H -1.862 -1.547 -1.640", "H -2.823 -1.928 0.523", "H -0.112 1.075 -0.750", "H 0.245 3.930 -1.140", "H -0.061 3.330 -3.471", "H 1.961 2.734 -2.324", "H -2.142 1.704 -1.168", "H -0.364 0.682 -2.354", "H -2.806 1.592 0.218", "H -2.551 0.511 2.311", "H -1.211 0.870 1.574", "H 2.758 1.705 0.122", "H 1.505 1.293 0.963"]}, "run_times": ["search by a learned potential (OrbMol-v2) plus a model of solvation (30 atoms): 857 s on 32 vCPUs (AMD EPYC).", "convergence of saddles, with the descents to their ends, by B3LYP-D4 in C-PCM water, in PySCF, 4 runs (30 atoms): 373 to 1,453 s each on 16 vCPUs (AMD EPYC, Intel Xeon).", "relaxation of the lowest candidates by B3LYP-D4 in C-PCM water, in PySCF, 3 runs (30 atoms): 519 to 614 s each on 16 vCPUs (AMD EPYC, Intel Xeon).", "vibrations by B3LYP-D4 in C-PCM water, in PySCF, 5 runs (30 atoms): 527 to 987 s each on 32 vCPUs (AMD EPYC, Intel Xeon).", "def2-TZVPD single points in PySCF, in four functionals in SMD water, and in ωB97M-V also in C-PCM and a vacuum, 12 runs (3 to 30 atoms): 18 to 1,376 s each on 4 vCPUs (AMD EPYC).", "search by a learned potential (OrbMol-v2) plus a model of solvation, 3 runs (11 to 19 atoms): 21 to 298 s each on 16 vCPUs (AMD EPYC).", "relaxation of the lowest candidates by B3LYP-D4 in C-PCM water, in PySCF (19 atoms): 248 s on 8 vCPUs (AMD EPYC).", "vibrations by B3LYP-D4 in C-PCM water, in PySCF, 2 runs (15 to 19 atoms): 125 to 286 s each on 16 vCPUs (AMD EPYC, Intel Xeon).", "relaxation of the lowest candidates by B3LYP-D4 in C-PCM water, in PySCF, 4 runs (3 to 15 atoms): 17 to 108 s each on 4 vCPUs (AMD EPYC).", "vibrations by B3LYP-D4 in C-PCM water, in PySCF, 3 runs (3 to 11 atoms): 7 to 101 s each on 4 vCPUs (AMD EPYC).", "search by a learned potential (OrbMol-v2) plus a model of solvation, 2 runs (3 to 7 atoms): 10 to 22 s each on 4 vCPUs (AMD EPYC)."]}